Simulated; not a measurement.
{"series": "Substitutes for Se, and its vacancy, at the perfect screw dislocation (glide set) in ZnSe", "what_changes": "the defect", "about": "These values are gathered from the members' own records, and the series may have further members that aren't given here. A pair of members is compared in the methods that have both. The methods disagree on it if two put it in opposite orders, each by more than any stated margin, and it's otherwise too close to tell if one is within that margin. Signs are counted likewise. A percentage is null where the mean size is within the margin. Agreement between methods doesn't show that they're right.", "quantities": [{"quantity": "the binding energy at the best place found, with the Fermi level at mid-gap unless a note says otherwise, in eV (positive for attraction)", "methods_and_checks": ["Plane-wave PAW DFT, on periodic arrays of dislocations 1 to 4 nm apart. r²SCAN relaxed the structures, and the other methods are single points. This kind of calculation missed its small check against measurements. In Si, r²SCAN binds neutral O 44% and neutral B 90% more strongly than measured, and neutral Au 53% more weakly, though measurements average over sites. A weaker check of sites, mostly against images of nitride alloys, passed with 9 of 10: in eight cases in GaN, AlN and diamond (four from one experiment) r²SCAN puts the solute on the observed side of the core, as its size alone would, and in GaN it picks the dislocation that gathers more Al, but not the one that gathers more Mg. Binding energies in other hosts, and the charge levels, are unchecked."], "members": [{"member": "vacancy", "note": "Its charge is +2 at the core and +2 in the perfect crystal. Its record lists doubts.", "r²SCAN": 1.3, "HSE06": 1.33, "dielectric-dependent r²SCAN hybrid": 1.34}, {"member": "N", "note": "Its charge is −1 at the core and −1 in the perfect crystal.", "r²SCAN": 0.3, "HSE06": 0.28, "dielectric-dependent r²SCAN hybrid": 0.32}, {"member": "F", "note": "Its charge is +1 at the core and +1 in the perfect crystal.", "r²SCAN": 1.11, "HSE06": 1.09, "dielectric-dependent r²SCAN hybrid": 1.14}, {"member": "P", "note": "Its charge is −1 at the core and −1 in the perfect crystal.", "r²SCAN": 0.24, "HSE06": 0.25, "dielectric-dependent r²SCAN hybrid": 0.26}, {"member": "S", "r²SCAN": 0.05, "HSE06": 0.04, "dielectric-dependent r²SCAN hybrid": 0.06}, {"member": "Cl", "note": "Its charge is +1 at the core and +1 in the perfect crystal.", "r²SCAN": 0.78, "HSE06": 0.78, "dielectric-dependent r²SCAN hybrid": 0.8}, {"member": "As", "note": "Its charge is +1 at the core and −1 in the perfect crystal.", "r²SCAN": 0.1, "HSE06": 0.42, "dielectric-dependent r²SCAN hybrid": 0.22}, {"member": "Sb", "note": "Its charge is +1 at the core and −1 in the perfect crystal.", "r²SCAN": 0.64, "HSE06": 0.93, "dielectric-dependent r²SCAN hybrid": 0.76}, {"member": "Te", "r²SCAN": 0.12, "HSE06": 0.13, "dielectric-dependent r²SCAN hybrid": 0.12}], "agreement": {"margin": 0.03, "all methods": {"on_each_member's_sign": {"agree": 9, "disagree": 0}, "on_each_pair's_order": {"agree": 31, "disagree": 3, "too_close_to_tell": 2}}, "HSE06 against r²SCAN": {"on_each_member's_sign": {"agree": 9, "disagree": 0}, "on_each_pair's_order": {"agree": 31, "disagree": 3, "too_close_to_tell": 2}, "mean_difference": 0.0678, "mean_absolute_difference_as_percent_of_the_mean_size": 15.3, "mean_absolute_difference_in_changes_between_members_as_percent_of_their_mean_size": 24.4}, "dielectric-dependent r²SCAN hybrid against r²SCAN": {"on_each_member's_sign": {"agree": 9, "disagree": 0}, "on_each_pair's_order": {"agree": 35, "disagree": 0, "too_close_to_tell": 1}, "mean_difference": 0.0422, "mean_absolute_difference_as_percent_of_the_mean_size": 8.2, "mean_absolute_difference_in_changes_between_members_as_percent_of_their_mean_size": 8.8}}}]}